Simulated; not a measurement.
{"formula": "CuMg3O4", "space_group": "Pm-3m", "property": "surface energy and work function", "of": {"face": "(1 0 0)", "terminations": ["Mg2O2, with CuMgO2 at 2.09 Å beneath it as cut", "CuMgO2, with Mg2O2 at 2.09 Å beneath it as cut"]}, "method": {"name": "r²SCAN on a slab", "program": "dft", "known_error": "In our r²SCAN tests on four faces of Fe and Ni, work functions were 0.25 to 1.0 eV too low, and Fe's mean surface energy matched measurement; other magnets' are untested."}, "notes": ["The slab was started in the crystal's magnetic order, and no other was tried at the face.", "The surface stress is rough: in our test on one face of a metal, it went from 0.8 to 1.9 N/m with the mesh and the thickness.", "The moments are sizes, for each element's outermost atoms, however deep those lie. Each is within a sphere whose radius is about 0.4 of its atom's shortest bond, so a change in that bond at the face changes the value by that alone.", "The cut breaks 17.0 Mg–O (2.09 Å) and 5.7 Cu–O (2.09 Å) bonds per nm², for the two new faces together.", "The slab's two sides differ, so its energy and stress are their means, and any pair of numbers is in the order of the terminations.", "The slab is bare and stoichiometric. A learned potential (PET-OMat) chose its cut and starting positions, from which r²SCAN relaxed it, with its middle held. A reconstruction may have been missed, and no other thickness was tried.", "The remaining notes are on the crystal's structure and ground state.", "Without a U, r²SCAN can turn an insulating oxide or halide with moments into a metal.", "r²SCAN can give a metal moments that are too large, or that the real one lacks, and can choose the wrong order."], "caution": "The crystal's structure or ground state is in some doubt; see the notes after the results.", "values": {"mean_surface_energy_J_per_m2": 0.98, "work_function_eV": [3.4, 4.31], "mean_tensile_surface_stress_averaged_over_directions_N_per_m": 4.2, "outer_atoms_move_out_from_slab_middle_A": [{"Mg": -0.04, "O": 0.03}, {"Cu": 0.1, "Mg": 0.01, "O": 0.03}], "moment_within_spheres_of_topmost_atoms_μB": [{"Cu": 0.54}, {"Cu": 0.05}], "their_moment_within_spheres_in_the_crystal_μB": [{"Cu": 0.39}, {"Cu": 0.39}]}, "structure": {"cell": {"a": 4.199}, "sites": [["Cu", "1a", 0, 0, 0], ["Mg", "3c", 0, 0.5, 0.5], ["O", "1b", 0.5, 0.5, 0.5], ["O", "3d", 0.5, 0, 0]], "relaxed_in": "r²SCAN", "starting_structure": "a calculated one from the Materials Project", "slab": {"atoms": 32, "thickness_A": 16.7, "surface_cell": {"a": 4.21, "b": 4.21, "gamma": 90.0}}}, "ground_state": {"method": "r²SCAN", "program": "dft", "energy_above_hull_meV_per_atom": 30, "magnetic_order": "antiferromagnetic"}, "notes_on_the_results": {"notes": ["The remaining notes are on the crystal's structure and ground state.", "In its magnetic order, a distortion strains the crystal by up to 0.3%, which is averaged out in the structure that is given."]}, "run_times": {"this_property": ["The learned potential PET-OMat, first guess at the structure, which DFT may not use (16 atoms): 11 s on 4 vCPUs (Intel Xeon).", "The learned potential PET-OMat, screening and relaxations of candidate slabs, 4 runs: from 40 s (at most 96 atoms, 1 face) to 78 s (at most 153 atoms, 1 face) on 16 vCPUs (AMD EPYC), summing to 4.3 min.", "r²SCAN relaxation in a fixed cell (32 atoms, 81 k-points, spin-polarised, cell with vacuum, 4 steps): 1.7 min on 4 vCPUs (Intel Xeon 6975P-C).", "r²SCAN relaxation in a fixed cell, 3 runs (spin-polarised, cell with vacuum, 5 steps): from 62 s (64 atoms, 35 k-points) to 3.0 min (48 atoms, 36 k-points) on 16 vCPUs (AMD EPYC), summing to 6.5 min.", "r²SCAN single point, 2 runs (spin-polarised): 51 s (16 atoms, 1,352 k-points) and 4.8 min (32 atoms, 169 k-points, cell with vacuum) on 4 vCPUs (Intel Xeon).", "r²SCAN single point, 5 runs (spin-polarised): from 44 s (16 atoms, 1,404 k-points) to 3.5 min (48 atoms, 78 k-points, cell with vacuum) on 16 vCPUs (AMD EPYC), summing to 10 min.", "Together these used 6.1 vCPU-hours.", "These runs were for 4 cuts of its faces together."]}}